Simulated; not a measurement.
{"formula": "CaCuP2O7", "space_group": "P-1", "property": "altermagnetism and spin splitting", "method": {"name": "r²SCAN+U (U = 3 eV on Cu)", "program": "dft", "known_error": "Its classing of a given order agreed with a second analysis for all 137 antiferromagnets in our tests, so it is as sure as the calculated order and structure."}, "notes": ["The remaining notes are on the crystal's structure and ground state.", "In our tests on ten oxides and oxychlorides of divalent Cu, the gap in r²SCAN with a U missed measured ones by 0.4 eV on average, and was from 1.0 too narrow to 0.4 too wide.", "r²SCAN+U can choose the wrong magnetic order, or give one to a crystal that really has none."], "values": {"is_altermagnet": false, "largest_spin_moment_within_a_sphere_μB": 0.77}, "structure": {"cell": {"a": 6.216, "b": 6.388, "c": 7.031, "alpha": 68.06, "beta": 85.99, "gamma": 82.38}, "sites": [["Ca", "2i", 0.1521, 0.2264, 0.357], ["Cu", "2i", 0.3404, 0.3962, 0.7453], ["P", "2i", 0.1575, 0.7357, 0.2372], ["P", "2i", 0.3692, 0.8631, 0.8271], ["O", "2i", 0.0238, 0.4025, 0.769], ["O", "2i", 0.0891, 0.8882, 0.3539], ["O", "2i", 0.216, 0.8946, 0.0114], ["O", "2i", 0.2602, 0.7148, 0.7458], ["O", "2i", 0.3665, 0.1088, 0.6722], ["O", "2i", 0.3537, 0.559, 0.3231], ["O", "2i", 0.4073, 0.2396, 0.0899]], "relaxed_in": "r²SCAN+U (U = 3 eV on Cu)", "starting_structure": "a calculated one from the Alexandria database"}, "ground_state": {"method": "r²SCAN+U", "program": "dft", "energy_above_hull_meV_per_atom": 24, "magnetic_order": "antiferromagnetic"}, "notes_on_the_results": {"notes": ["In the calculated order, spins are parallel out to 3.73 Å, and opposed in all of the Cu–Cu pairs at 4.87 Å and in none at 5.21 Å. The real crystal's pattern can be another.", "It isn't an altermagnet, since a translation takes one spin's atoms to the other's, which makes the two spins' bands the same at every k-point. None of the orders that were searched is one.", "The remaining notes are on the crystal's structure and ground state.", "The crystal lies 24 meV per atom above another structure of this formula, a measured one (COD 1001428) in space group P2_1/c."]}}